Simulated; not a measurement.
{"formula": "Mn2O(PO4)", "space_group": "Pnma", "property": "Bader charges", "method": {"name": "r²SCAN+U (U = 1.7 eV on Mn), with Bader's analysis of the density", "program": "our DFT code", "known_error": "In our tests on over 100 crystals, our DFT code's and VASP's mean charges of an element differed by 0.01 e in the median, and by about 0.3 e at most, in perchlorates, where our DFT code's match a calculation with all the electrons."}, "notes": ["Sites are numbered by element in the order of the structure's list, and are given only where an element's atoms differ by 0.05 e or more.", "A Bader charge is not an oxidation state: in a salt it's usually smaller, and in an alloy it also counts how the atoms share the space.", "Our own script averages the atoms' charges, and gives any maximum of the density on a bond between two like atoms of a non-metal or metalloid to those atoms.", "The remaining notes are on the crystal's structure and ground state.", "In our tests on oxides, the gap in r²SCAN with a U missed measured ones by 0.5 eV on average, and was about as often too wide as too narrow.", "r²SCAN+U can choose the wrong magnetic order, or give one to a crystal that really has none."], "caution": "The crystal's structure or ground state is in some doubt; see the notes after the results.", "values": {"mean_charges_e": {"Mn": 1.73, "P": 3.89, "O": -1.47}, "charges_of_unlike_sites_e": {"Mn1": 1.87, "Mn2": 1.59, "O1": -1.56, "O2": -1.55, "O3": -1.23, "O4": -1.51}, "mean_basin_volumes_Å3": {"Mn": 9.8, "P": 2.7, "O": 14.5}}, "structure": {"cell": {"a": 7.651, "b": 6.343, "c": 7.815}, "sites": [["Mn", "4a", 0, 0, 0], ["Mn", "4c", 0.1436, 0.25, 0.3234], ["P", "4c", 0.3647, 0.25, 0.8336], ["O", "4c", 0.0195, 0.25, 0.5483], ["O", "4c", 0.1906, 0.25, 0.9306], ["O", "4c", 0.408, 0.25, 0.391], ["O", "8d", 0.1322, 0.5519, 0.2154]], "relaxed_in": "r²SCAN+U (U = 1.7 eV on Mn)", "starting_structure": "a calculated one from the Materials Project"}, "ground_state": {"method": "r²SCAN+U", "program": "our DFT code", "energy_above_hull_meV_per_atom": 1, "magnetic_order": "ferromagnetic", "kind_of_order_is_decided_in_this_method": false}, "notes_on_the_results": {"notes": ["The remaining notes are on the crystal's structure and ground state.", "The magnetic order is undecided, since the lowest states are too close to rank with confidence.", "The gap depends on the order: in r²SCAN+U and on the same k-points, another state, with a net moment of 4.0 μB per formula unit, has a gap that is 0.35 eV wider."]}, "run_times": {"this_property": ["Our DFT code, r²SCAN+U single point with Bader charges (32 atoms, 96 k-points, spin-polarised): 79 s on 16 vCPUs (AMD EPYC)."]}}